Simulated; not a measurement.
{"material": "amorphous Si₆₉Ba₂₅Al₆ oxide", "family": "silicate glasses and oxynitrides", "design": {"base": "Si", "second": "Ba", "second_percent": 25, "third": "Al", "third_percent": 6, "fourth": null, "fourth_percent": 0, "nitrogen": 0}, "nominal_atomic_percent": {"Al": 2.21, "Ba": 9.19, "O": 63.24, "Si": 25.37}, "method": "One cell of this glass, which learned potentials quenched from the melt and DFT then relaxed. One cell's values scatter about the glass's. Springs kept the hot anions from pairing. So fast a quench leaves more disorder than a real glass has, and the composition may really crystallise or unmix. VASP then calculated the cells in r²SCAN+rVV10 at one k-point, without spin. A cell counts as relaxed if no force is over 0.15 eV/Å. A learned potential proposes how the ions follow a strain or a field, and directions in which it slides are pinned. That can leave one cell's modulus a fifth too high. The moduli are Voigt's averages, an upper bound. Neighbours are counted within 1.32 times the cation's usual distance to its three nearest anions, and their means are over the cations. The mean bond length averages each kind of bond's median. The formation energy is from the elements' crystals and molecules, whose runs had their own cutoff and k-meshes, with no correction. The electrons' responses are plain r²SCAN's. The spectrum is of independent electrons on a finer mesh, with the empty bands raised by HSE06's shift. Tauc's line is fitted where α is 30,000 to 200,000 per cm, and no gap is given where it ends well below the cells' lowest transitions. The index is at 633 nm, from ε∞ in a finite field, with that spectrum's dispersion.", "check_against_measurements": {"summary": "Against measurements on dense films and bulk glasses of oxides and oxynitrides, this method's mean error, and its root-mean-square error in a change, were: density 1% low and 5% (45 cases); Young's modulus 18% low and 21% (29 cases); index 1% high and 3% (34 cases); dielectric constant κ 3% low and 37% (76 cases); Tauc gap 13% low and 23% (31 cases, and 1 with no value). Over amorphous materials of all sorts, they were 1% high and 2% for 50 bond lengths, and 1% high and 13% for 53 coordination numbers. No formation energy or thermal conductivity was compared.", "properties": {"density": {"bar": "met", "least_change_taken_as_resolved": "12%"}, "Young's modulus": {"bar": "missed, with an error in a change of 21% (23% among films), against a bar of 11% and 64% for predicting no change", "least_change_taken_as_resolved": "26%"}, "refractive index": {"bar": "missed, with an error in a change of 4.1% among films, against a bar of 3.5% and 19% for predicting no change", "least_change_taken_as_resolved": "7%"}, "dielectric constant κ": {"bar": "missed, with an error in a change of 37% (45% among films), against a bar of 15% and 90% for predicting no change", "least_change_taken_as_resolved": "57%"}, "Tauc gap": {"bar": "missed, with an error in a change of 23%, against a bar of 9% and 39% for predicting no change", "least_change_taken_as_resolved": "26%"}, "mean bond length": {"bar": "missed, with an error in a change of 2.7% among films, against a bar of 2% and 22% for predicting no change", "least_change_taken_as_resolved": "4%"}, "mean coordination number": {"bar": "missed, with an error in a change of 13% (15% among films), against a bar of 10% and 69% for predicting no change", "least_change_taken_as_resolved": "17%"}}}, "atoms_in_the_cell": {"Al": 2, "Ba": 9, "O": 62, "Si": 25}, "density_g_per_cm3": 3.208, "youngs_modulus_gpa": 52.643, "mean_coordination": 4.806, "mean_bond_length_angstrom": 2.088, "formation_energy_ev_per_atom": -3.103, "static_dielectric_constant": 7.553, "refractive_index": 1.564, "tauc_gap_ev": 6.497, "bulk_modulus_gpa": 35.089, "shear_modulus_gpa": 21.058, "electronic_dielectric_constant": 2.412, "hse06_gap_between_levels_at_gamma_ev": 5.701, "failures": [], "structure_from_the_learned_potential": {"cubic_cell_side_angstrom": 11.601, "positions_angstrom": {"Al": [[4.303, 7.035, 2.634], [6.87, 1.61, 1.06]], "Ba": [[3.954, 2.36, 10.376], [10.717, 7.579, 10.821], [6.313, 6.648, 6.533], [10.453, 0.591, 6.305], [0.443, 5.57, 4.024], [2.315, 7.789, 7.038], [2.635, 9.462, 11.281], [9.464, 11.273, 2.406], [6.557, 2.262, 6.422]], "O": [[4.003, 3.457, 1.65], [5.0, 11.46, 6.891], [0.386, 9.799, 5.635], [4.689, 8.747, 6.467], [6.996, 4.955, 9.932], [11.553, 0.358, 0.308], [7.001, 11.587, 0.417], [10.452, 0.868, 9.409], [7.554, 7.098, 11.443], [6.265, 4.314, 2.87], [5.289, 6.609, 1.25], [11.431, 6.813, 1.909], [5.455, 8.671, 11.255], [6.518, 7.445, 9.128], [6.488, 2.72, 11.326], [7.07, 9.845, 6.904], [8.866, 2.013, 7.592], [0.583, 4.933, 10.847], [10.137, 9.086, 1.362], [5.801, 1.773, 2.419], [1.323, 1.296, 2.293], [8.515, 2.035, 1.564], [6.934, 8.495, 1.983], [4.799, 3.463, 7.977], [3.343, 1.591, 6.06], [11.402, 7.237, 6.128], [7.795, 0.64, 9.54], [0.942, 9.208, 2.357], [1.135, 0.521, 4.844], [2.033, 7.613, 4.304], [2.806, 4.144, 6.325], [3.082, 5.172, 11.522], [9.528, 9.259, 6.167], [4.103, 6.052, 7.478], [3.421, 8.486, 2.161], [9.393, 10.993, 11.205], [7.508, 9.708, 10.089], [10.815, 1.859, 3.894], [7.318, 4.454, 5.27], [1.865, 7.066, 9.93], [8.943, 4.189, 3.086], [8.836, 2.975, 10.072], [5.436, 7.357, 3.924], [2.678, 0.321, 0.196], [3.2, 0.779, 8.682], [8.331, 4.441, 0.535], [10.678, 3.532, 1.116], [1.268, 2.513, 11.501], [7.81, 6.438, 3.541], [2.452, 10.817, 6.684], [5.184, 9.726, 8.833], [3.23, 5.685, 2.729], [7.512, 8.842, 4.524], [0.1, 10.064, 10.062], [1.713, 2.936, 4.335], [2.651, 10.143, 4.097], [8.369, 11.334, 5.037], [10.533, 8.439, 3.888], [1.418, 4.298, 1.71], [4.382, 3.122, 4.301], [2.574, 4.562, 9.032], [9.047, 6.584, 9.295]], "Si": [[6.311, 7.683, 0.701], [1.704, 10.684, 5.258], [0.496, 3.837, 0.451], [10.871, 11.309, 10.559], [1.378, 1.055, 0.688], [3.655, 4.55, 7.73], [7.567, 4.826, 3.746], [7.629, 6.474, 9.919], [2.984, 4.72, 1.494], [3.465, 0.421, 7.195], [6.919, 7.794, 3.459], [9.137, 3.53, 1.618], [5.115, 3.167, 2.825], [2.048, 5.528, 10.266], [7.63, 3.765, 10.833], [2.259, 8.784, 3.254], [10.864, 8.561, 5.48], [3.062, 2.954, 5.259], [0.774, 1.696, 3.752], [9.014, 1.669, 9.131], [6.158, 8.89, 9.795], [5.447, 9.912, 7.186], [8.101, 9.878, 5.626], [7.86, 11.141, 10.733], [11.118, 8.315, 2.335]]}}, "structure_relaxed_by_dft": {"cubic_cell_side_angstrom": 11.559, "positions_angstrom": {"Al": [[4.305, 6.998, 2.645], [6.829, 1.57, 1.105]], "Ba": [[3.948, 2.368, 10.319], [10.634, 7.545, 10.718], [6.342, 6.604, 6.505], [10.464, 0.628, 6.334], [0.442, 5.535, 4.039], [2.322, 7.772, 7.012], [2.607, 9.404, 11.236], [9.477, 11.223, 2.425], [6.551, 2.173, 6.289]], "O": [[4.007, 3.447, 1.644], [4.979, 11.439, 6.896], [0.395, 9.767, 5.584], [4.683, 8.727, 6.433], [6.888, 4.924, 9.95], [11.54, 0.327, 0.29], [6.937, 11.514, 0.446], [10.385, 0.873, 9.378], [7.543, 7.079, 11.392], [6.27, 4.317, 2.862], [5.305, 6.556, 1.273], [11.411, 6.769, 1.902], [5.421, 8.629, 11.241], [6.439, 7.407, 9.104], [6.444, 2.685, 11.344], [7.055, 9.825, 6.919], [8.798, 1.998, 7.554], [0.581, 4.92, 10.791], [10.108, 9.033, 1.307], [5.787, 1.762, 2.484], [1.35, 1.29, 2.262], [8.479, 2.005, 1.585], [6.934, 8.473, 1.982], [4.786, 3.418, 7.9], [3.339, 1.582, 5.997], [11.349, 7.208, 6.097], [7.724, 0.638, 9.524], [0.943, 9.178, 2.337], [1.13, 0.519, 4.796], [2.03, 7.59, 4.29], [2.753, 4.136, 6.316], [3.071, 5.188, 11.492], [9.514, 9.259, 6.161], [4.118, 6.033, 7.432], [3.421, 8.433, 2.139], [9.342, 10.977, 11.194], [7.472, 9.661, 10.057], [10.771, 1.85, 3.839], [7.327, 4.433, 5.268], [1.857, 7.064, 9.872], [8.946, 4.179, 3.088], [8.766, 2.977, 10.037], [5.438, 7.337, 3.927], [2.71, 0.315, 0.17], [3.106, 0.809, 8.635], [8.29, 4.421, 0.56], [10.639, 3.486, 1.083], [1.277, 2.499, 11.432], [7.817, 6.434, 3.558], [2.446, 10.776, 6.648], [5.14, 9.704, 8.82], [3.225, 5.655, 2.747], [7.503, 8.855, 4.522], [0.051, 10.005, 9.979], [1.706, 2.937, 4.301], [2.672, 10.115, 4.059], [8.339, 11.353, 5.075], [10.477, 8.442, 3.852], [1.416, 4.267, 1.701], [4.376, 3.186, 4.305], [2.591, 4.554, 9.003], [8.953, 6.491, 9.194]], "Si": [[6.303, 7.647, 0.713], [1.713, 10.649, 5.214], [0.498, 3.816, 0.433], [10.811, 11.262, 10.513], [1.401, 1.041, 0.658], [3.659, 4.534, 7.689], [7.571, 4.818, 3.745], [7.554, 6.424, 9.876], [2.977, 4.706, 1.497], [3.438, 0.439, 7.162], [6.921, 7.79, 3.466], [9.114, 3.499, 1.624], [5.111, 3.178, 2.831], [2.047, 5.524, 10.222], [7.565, 3.741, 10.832], [2.263, 8.753, 3.23], [10.825, 8.541, 5.446], [3.048, 2.966, 5.238], [0.777, 1.695, 3.708], [8.939, 1.667, 9.099], [6.11, 8.856, 9.776], [5.427, 9.886, 7.175], [8.08, 9.882, 5.64], [7.808, 11.095, 10.717], [11.081, 8.275, 2.303]]}}, "run_times": ["melt and quench on the learned potential PET-MAD-S 1.6 (with VASP's single points, to correct its pressure), 6 runs (98 atoms): 7,192 to 8,892 s each on 4 vCPUs (AMD EPYC).", "r²SCAN+rVV10 relaxation in VASP, 6 runs (98 atoms): 492 to 1,660 s each on 16 vCPUs (AMD EPYC, Intel Xeon).", "r²SCAN response to a field in VASP, 4 runs (98 atoms): 701 to 2,454 s each on 16 vCPUs (AMD EPYC, Intel Xeon).", "r²SCAN+rVV10 force constants in VASP, 4 runs (98 atoms): 549 to 1,303 s each on 16 vCPUs (AMD EPYC).", "r²SCAN+rVV10 elastic constants in VASP, 6 runs (98 atoms): 777 to 2,024 s each on 16 vCPUs (AMD EPYC, Intel Xeon).", "HSE06 levels in VASP, 4 runs (98 atoms): 221 to 315 s each on 16 vCPUs (AMD EPYC).", "r²SCAN optical spectrum in VASP, 4 runs (98 atoms): 522 to 924 s each on 16 vCPUs (AMD EPYC, Intel Xeon)."]}